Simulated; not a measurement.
{"formula": "Ca2AlF8", "space_group": "C2/m", "property": "phonon spectrum", "method": {"name": "harmonic phonons by finite displacements in r²SCAN", "program": "The DFT code for the forces and phonopy 4.13 for the dynamical matrices, with our own scripts for the force constants, their interpolation and the sums", "known_error": "In our tests of r²SCAN on magnetic insulators, mostly with a U, the highest optical frequency at Γ, without any longitudinal shift, was typically 1% from the measured one and at worst 35% (17 crystals), and the entropy, which lacks the spins' part, up to 22% too low (4). Those tests had phonopy's usual interpolation, and not this one, which hasn't been tested against measurement. It's least sure for the softest sound waves, which it can make too stiff or too soft, and so for the displacements, above all in layers, chains or molecules."}, "notes": ["The force constants are from frozen waves at 6 distinct wavevectors, on a superlattice that is at least 8 Å across.", "The sums over the modes are given whether or not the crystal survives to each temperature, and leave out anharmonicity, thermal expansion and the spins' part.", "An instability between the calculated wavevectors could be missed, as could a weak one to a uniform strain.", "The Debye temperature is that of a Debye spectrum with the same mean frequency, and can lie far from the usual one, which rests on the sound waves.", "Wavevectors q are in the reciprocal axes of the conventional cell.", "The remaining notes are on the crystal's structure and ground state.", "Where the moments lie on non-metals, the gap in r²SCAN can be far narrower than a hybrid functional's.", "r²SCAN can choose the wrong magnetic order, or give one to a crystal that really has none."], "caution": "Some of these results are doubtful; see the notes after them.", "structure": {"cell": {"a": 9.584, "b": 7.031, "c": 4.5, "beta": 114.14}, "sites": [["Ca", "4i", 0.3396, 0, 0.6265], ["Al", "2a", 0, 0, 0], ["F", "4i", 0.0946, 0, 0.7158], ["F", "4i", 0.4028, 0, 0.1799], ["F", "8j", 0.133, 0.1766, 0.2366]], "relaxed_in": "r²SCAN", "starting_structure": "a calculated one from the Alexandria database"}, "values": {"has_imaginary_modes": null, "highest_frequency_cm-1": 671, "optical_frequencies_at_gamma_cm-1": [123, 123, 130, 148, 158, 171, 185, 192, 221, 225, 243, 245, 247, 255, 276, 292, 299, 304, 311, 324, 341, 357, 371, 416, 421, 451, 497, 564, 603, 624], "frequencies_at_zone_boundary_cm-1": {"q = (0, 0, 1/2)": [10, 83, 119, 128, 129, 145, 169, 170, 172, 195, 209, 213, 246, 247, 248, 249, 262, 267, 289, 291, 320, 335, 351, 372, 380, 383, 407, 408, 409, 535, 545, 627, 671], "q = (1, 0, 1/2)": [42, 75, 90, 109, 139, 152, 162, 166, 170, 204, 220, 226, 240, 245, 245, 264, 265, 266, 280, 284, 315, 354, 354, 356, 377, 390, 414, 423, 450, 545, 560, 604, 630], "q = (1/2, 1/2, 1/2)": [44, 114, 120, 133, 140, 152, 152, 173, 193, 208, 209, 215, 220, 225, 245, 248, 264, 268, 277, 287, 308, 343, 353, 366, 379, 382, 389, 426, 456, 536, 550, 618, 650], "q = (1, 0, 0)": [65, 86, 97, 97, 114, 139, 148, 156, 160, 174, 193, 220, 235, 242, 246, 252, 256, 268, 299, 304, 305, 316, 326, 337, 374, 388, 404, 408, 436, 497, 553, 636, 670], "q = (1/2, 1/2, 0)": [67, 79, 106, 121, 131, 136, 144, 158, 167, 192, 195, 210, 221, 223, 240, 244, 253, 276, 293, 302, 312, 322, 335, 356, 367, 370, 416, 422, 465, 497, 559, 615, 658]}, "dispersion_cm-1": {"(ζ, 0, 0)": {"ζ = 0": [0, 0, 0, 123, 123, 130, 148, 158, 171, 185, 192, 221, 225, 243, 245, 247, 255, 276, 292, 299, 304, 311, 324, 341, 357, 371, 416, 421, 451, 497, 564, 603, 624], "ζ = 1/2*": [53, 63, 95, 121, 122, 135, 139, 151, 167, 182, 198, 206, 214, 234, 241, 247, 274, 282, 290, 299, 314, 319, 332, 344, 370, 375, 405, 428, 430, 497, 557, 623, 648], "ζ = 1": [65, 86, 97, 97, 114, 139, 148, 156, 160, 174, 193, 220, 235, 242, 246, 252, 256, 268, 299, 304, 305, 316, 326, 337, 374, 388, 404, 408, 436, 497, 553, 636, 670]}, "(0, ζ, 0)": {"ζ = 0": [0, 0, 0, 123, 123, 130, 148, 158, 171, 185, 192, 221, 225, 243, 245, 247, 255, 276, 292, 299, 304, 311, 324, 341, 357, 371, 416, 421, 451, 497, 564, 603, 624], "ζ = 1/2*": [33, 77, 99, 114, 133, 144, 151, 152, 169, 191, 194, 217, 225, 231, 241, 243, 246, 278, 300, 302, 305, 329, 333, 340, 369, 372, 415, 423, 456, 497, 555, 633, 642], "ζ = 1": [65, 86, 97, 97, 114, 139, 148, 156, 160, 174, 193, 220, 235, 242, 246, 252, 256, 268, 299, 304, 305, 316, 326, 337, 374, 388, 404, 408, 436, 497, 553, 636, 670]}, "(0, 0, ζ)": {"ζ = 0": [0, 0, 0, 123, 123, 130, 148, 158, 171, 185, 192, 221, 225, 243, 245, 247, 255, 276, 292, 299, 304, 311, 324, 341, 357, 371, 416, 421, 451, 497, 564, 603, 624], "ζ = 1/4*": [59, 76, 82, 121, 142, 143, 156, 157, 180, 181, 197, 211, 220, 240, 243, 256, 264, 284, 288, 294, 309, 324, 343, 356, 369, 382, 410, 414, 431, 513, 552, 617, 649], "ζ = 1/2": [10, 83, 119, 128, 129, 145, 169, 170, 172, 195, 209, 213, 246, 247, 248, 249, 262, 267, 289, 291, 320, 335, 351, 372, 380, 383, 407, 408, 409, 535, 545, 627, 671]}}, "density_of_states": {"bin_width_cm-1": 40, "percent_of_modes": [1, 3, 7, 12, 8, 13, 11, 9, 7, 8, 7, 2, 2, 4, 0, 4, 2]}, "mean_frequency_cm-1": 288, "mean_frequency_by_element_cm-1": {"Ca": 219, "Al": 431, "F": 288}, "debye_temperature_of_the_mean_frequency_K": 553, "widest_gap_cm-1": 39, "branch_groups": [{"branches": 29, "range_cm-1": [0, 465], "kinetic_energy_percent": {"F": 74, "Ca": 21}}, {"branches": 2, "range_cm-1": [497, 564], "kinetic_energy_percent": {"F": 78, "Al": 22}}, {"branches": 2, "range_cm-1": [603, 671], "kinetic_energy_percent": {"Al": 55, "F": 45}}], "zero_point_energy_meV_per_atom": 53.6, "vibrational_free_energy_meV_per_atom": {"50 K": 53, "100 K": 52, "200 K": 41, "298 K": 22, "600 K": -76, "1000 K": -263}, "vibrational_entropy_J_per_K_mol_atoms": {"50 K": 1.4, "100 K": 5.6, "200 K": 15.0, "298 K": 22.7, "600 K": 38.4, "1000 K": 50.8}, "isochoric_heat_capacity_J_per_K_mol_atoms": {"50 K": 3.2, "100 K": 9.5, "200 K": 17.5, "298 K": 20.8, "600 K": 23.8, "1000 K": 24.5}, "isochoric_specific_heat_at_298_K_J_per_g_K": 0.884, "mean_on_site_force_constant_N_per_m": {"Ca": 129, "Al": 356, "F": 115}, "rms_displacement_along_one_axis_at_298_K_Å": null, "rms_displacement_along_one_axis_at_0_K_Å": null, "rms_displacement_by_axis_at_298_K_Å": null}, "ground_state": {"method": "r²SCAN", "program": "dft", "energy_above_hull_meV_per_atom": 61, "magnetic_order": "ferromagnetic", "kind_of_order_is_decided_in_this_method": false}, "notes_on_the_results": {"notes": ["For the interpolation, each force constant is shared among its pair's periodic images, with weights that fall as the seventh power of their distance, and the shares are then adjusted to meet Born and Huang's conditions of rotational invariance and zero stress. That leaves the modes at the superlattice's own wavevectors as they were calculated.", "No Born charges could be had, so the LO–TO splitting is left out near Γ, and the top of each band of modes may be too low. So may the highest frequency, and any gap between the bands may be too wide or not be real.", "The mode of 10 cm⁻¹ at q = (0, 0, 1/2) is within the calculation's noise of zero, and so might be imaginary.", "The zone's boundary is listed only where a wave doubles the cell. The softest mode there has 99% of its kinetic energy on F. F moves furthest.", "A mode at Γ or on the zone's boundary is too soft, beside the calculation's noise, to be sure of its frequency or that it's real, so the displacements are unsettled and may be far off, and the sums at 50 to 200 K are less sure than the rest.", "The forces are those of its calculated ferromagnetic order at 0 K.", "The dispersion's lines are in the reciprocal axes of the conventional cell, and run from Γ up to the wave that doubles the primitive cell. A point with * is interpolated, which is least sure for the lowest branches, and can make a real mode imaginary, or an imaginary one real. On a superlattice under 10 Å across, a low mode with * can be off by half or more, as one was in our test of HfVGe. Without the LO–TO splitting, its longitudinal modes may be too low at ζ = 0, and any interpolated point is less sure.", "The remaining notes are on the crystal's structure and ground state.", "The magnetic order is undecided, since the lowest states are too close to rank with confidence."]}, "run_times": {"this_property": ["r²SCAN single point, 92 runs (spin-polarised): from 15 s (11 atoms, 480 k-points) to 3.3 min (22 atoms, 240 k-points) on 16 vCPUs, summing to 88 min.", "PBEsol single point (11 atoms, 75 k-points, spin-polarised): 10 s on 4 vCPUs (Intel Xeon).", "PBEsol single point (11 atoms, 704 k-points, spin-polarised): 8 s on 16 vCPUs (AMD EPYC).", "PBEsol relaxation, 3 runs (11 atoms, spin-polarised): from 6 s (288 k-points, 3 steps) to 18 s (147 k-points, 10 steps) on 16 vCPUs, summing to 32 s.", "PBEsol single point with band energies, 2 runs (11 atoms, 704 k-points, spin-polarised): 8 s (bands at 21 k-points) and 26 s (bands at 462 k-points) on 16 vCPUs.", "phonopy, phonon spectrum and thermal properties from given force constants (11 atoms): 3 s on 4 vCPUs (AMD EPYC).", "phonopy, phonon spectrum and thermal properties from given force constants (11 atoms): 3 s on 1 vCPU (Intel Xeon).", "phonopy, phonon density of states from given force constants (11 atoms): 1 s on 1 vCPU (Intel Xeon).", "phonopy, phonon dispersion from given force constants (11 atoms): 1 s on 1 vCPU (Intel Xeon).", "Together these used 24 vCPU-hours."]}}